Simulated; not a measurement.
{"series": "Ions by the loss of Cl from MCl2(hfac), in the gas", "what_changes": "the central atom, M", "about": "These values are gathered from the members' own records, and the series may have further members that aren't given here. A pair of members is compared in the methods that have both. The methods disagree on it if two put it in opposite orders, each by more than any stated margin, and it's otherwise too close to tell if one is within that margin. Signs are counted likewise. A percentage is null where the mean size is within the margin. Agreement between methods doesn't show that they're right.", "quantities": [{"quantity": "the threshold at 0 K of dissociative attachment, with the electron on what is lost, in eV", "methods_and_checks": ["A threshold is the least energy that an electron has to bring for the parts at rest, with no barrier or resonance calculated, and a negative one means that the step gives out energy. Single points in PySCF, in a triple-zeta basis with diffuse functions (quadruple zeta for CCSD(T)), on ωB97X-D3(BJ) structures, with a shared spin–orbit shift and, unless the value is vertical, zero-point energy. A member may never have been made. Each ion has the lowest form that any start reached. Other isomers weren't searched for, and may lie lower. Thresholds of attachment aren't checked against measurements."], "members": [{"member": "e⁻ + BCl2(hfac) → BCl(hfac) + Cl⁻", "ωB97M-V": -0.98, "PBE0-D3(BJ)": -0.98, "r²SCAN-D4": -0.98, "B2GP-PLYP-D3(BJ)": -0.9}, {"member": "e⁻ + AlCl2(hfac) → AlCl(hfac) + Cl⁻", "ωB97M-V": 0.92, "PBE0-D3(BJ)": 0.93, "r²SCAN-D4": 0.93, "B2GP-PLYP-D3(BJ)": 1.03}, {"member": "e⁻ + GaCl2(hfac) → GaCl(hfac) + Cl⁻", "ωB97M-V": 0.8, "PBE0-D3(BJ)": 0.81, "r²SCAN-D4": 0.76, "B2GP-PLYP-D3(BJ)": 0.88}, {"member": "e⁻ + InCl2(hfac) → InCl(hfac) + Cl⁻", "ωB97M-V": 0.3, "PBE0-D3(BJ)": 0.27, "r²SCAN-D4": 0.22, "B2GP-PLYP-D3(BJ)": 0.31}], "agreement": {"margin": 0.05, "all methods": {"on_each_member's_sign": {"agree": 4, "disagree": 0}, "on_each_pair's_order": {"agree": 6, "disagree": 0}}, "PBE0-D3(BJ) against ωB97M-V": {"on_each_member's_sign": {"agree": 4, "disagree": 0}, "on_each_pair's_order": {"agree": 6, "disagree": 0}, "mean_difference": -0.0025, "mean_absolute_difference_as_percent_of_the_mean_size": 1.7, "mean_absolute_difference_in_changes_between_members_as_percent_of_their_mean_size": 2.1}, "r²SCAN-D4 against ωB97M-V": {"on_each_member's_sign": {"agree": 4, "disagree": 0}, "on_each_pair's_order": {"agree": 6, "disagree": 0}, "mean_difference": -0.0275, "mean_absolute_difference_as_percent_of_the_mean_size": 4.3, "mean_absolute_difference_in_changes_between_members_as_percent_of_their_mean_size": 5.0}, "B2GP-PLYP-D3(BJ) against ωB97M-V": {"on_each_member's_sign": {"agree": 4, "disagree": 0}, "on_each_pair's_order": {"agree": 6, "disagree": 0}, "mean_difference": 0.07, "mean_absolute_difference_as_percent_of_the_mean_size": 9.3, "mean_absolute_difference_in_changes_between_members_as_percent_of_their_mean_size": 4.8}}}, {"quantity": "the threshold at 0 K of dissociative ionisation, in eV", "methods_and_checks": ["A threshold is the least energy that an electron has to bring for the parts at rest, with no barrier or resonance calculated, and a negative one means that the step gives out energy. Single points in PySCF, in a triple-zeta basis with diffuse functions (quadruple zeta for CCSD(T)), on ωB97X-D3(BJ) structures, with a shared spin–orbit shift and, unless the value is vertical, zero-point energy. A member may never have been made. Each ion has the lowest form that any start reached. Other isomers weren't searched for, and may lie lower. The check that follows covers only the members that are marked as within it. On 16 measured thresholds of dissociative ionisation (of halomethanes, three hydrides and three carbonyls), ωB97M-V is off by a mean of 0.25 eV (2.1%), which passes the limit of 3% that was set beforehand, as do its trends."], "members": [{"member": "e⁻ + BCl2(hfac) → BCl(hfac)⁺ + Cl + 2 e⁻", "ωB97M-V": 10.5, "PBE0-D3(BJ)": 10.5, "r²SCAN-D4": 10.55, "B2GP-PLYP-D3(BJ)": 10.45}, {"member": "e⁻ + AlCl2(hfac) → AlCl(hfac)⁺ + Cl + 2 e⁻", "ωB97M-V": 11.82, "PBE0-D3(BJ)": 11.81, "r²SCAN-D4": 11.88, "B2GP-PLYP-D3(BJ)": 11.79}, {"member": "e⁻ + GaCl2(hfac) → GaCl(hfac)⁺ + Cl + 2 e⁻", "ωB97M-V": 11.66, "PBE0-D3(BJ)": 11.62, "r²SCAN-D4": 11.72, "B2GP-PLYP-D3(BJ)": 11.64}, {"member": "e⁻ + InCl2(hfac) → InCl(hfac)⁺ + Cl + 2 e⁻", "ωB97M-V": 11.57, "PBE0-D3(BJ)": 11.5, "r²SCAN-D4": 11.59, "B2GP-PLYP-D3(BJ)": 11.53}], "agreement": {"margin": 0.05, "all methods": {"on_each_member's_sign": {"agree": 4, "disagree": 0}, "on_each_pair's_order": {"agree": 6, "disagree": 0}}, "PBE0-D3(BJ) against ωB97M-V": {"on_each_member's_sign": {"agree": 4, "disagree": 0}, "on_each_pair's_order": {"agree": 6, "disagree": 0}, "mean_difference": -0.03, "mean_absolute_difference_as_percent_of_the_mean_size": 0.3, "mean_absolute_difference_in_changes_between_members_as_percent_of_their_mean_size": 5.9}, "r²SCAN-D4 against ωB97M-V": {"on_each_member's_sign": {"agree": 4, "disagree": 0}, "on_each_pair's_order": {"agree": 6, "disagree": 0}, "mean_difference": 0.0475, "mean_absolute_difference_as_percent_of_the_mean_size": 0.4, "mean_absolute_difference_in_changes_between_members_as_percent_of_their_mean_size": 3.2}, "B2GP-PLYP-D3(BJ) against ωB97M-V": {"on_each_member's_sign": {"agree": 4, "disagree": 0}, "on_each_pair's_order": {"agree": 6, "disagree": 0}, "mean_difference": -0.035, "mean_absolute_difference_as_percent_of_the_mean_size": 0.3, "mean_absolute_difference_in_changes_between_members_as_percent_of_their_mean_size": 2.5}}}, {"quantity": "the threshold at 0 K of dissociative attachment, with the electron on what remains, in eV", "methods_and_checks": ["A threshold is the least energy that an electron has to bring for the parts at rest, with no barrier or resonance calculated, and a negative one means that the step gives out energy. Single points in PySCF, in a triple-zeta basis with diffuse functions (quadruple zeta for CCSD(T)), on ωB97X-D3(BJ) structures, with a shared spin–orbit shift and, unless the value is vertical, zero-point energy. A member may never have been made. Each ion has the lowest form that any start reached. Other isomers weren't searched for, and may lie lower. Thresholds of attachment aren't checked against measurements."], "members": [{"member": "e⁻ + BCl2(hfac) → BCl(hfac)⁻ + Cl", "ωB97M-V": 0.47, "PBE0-D3(BJ)": 0.51, "r²SCAN-D4": 0.54, "B2GP-PLYP-D3(BJ)": 0.44}, {"member": "e⁻ + AlCl2(hfac) → AlCl(hfac)⁻ + Cl", "note": "The methods disagree on the spin of AlCl(hfac)⁻: the singlet is lower in ωB97M-V, by up to 0.04 eV. The relaxed AlCl(hfac)⁻ is taken as the triplet in every method.", "ωB97M-V": 2.8, "PBE0-D3(BJ)": 2.49, "r²SCAN-D4": 2.5, "B2GP-PLYP-D3(BJ)": 2.71}, {"member": "e⁻ + GaCl2(hfac) → GaCl(hfac)⁻ + Cl", "ωB97M-V": 1.15, "PBE0-D3(BJ)": 1.27, "r²SCAN-D4": 1.33, "B2GP-PLYP-D3(BJ)": 1.26}, {"member": "e⁻ + InCl2(hfac) → InCl(hfac)⁻ + Cl", "ωB97M-V": 0.35, "PBE0-D3(BJ)": 0.36, "r²SCAN-D4": 0.39, "B2GP-PLYP-D3(BJ)": 0.23}], "agreement": {"margin": 0.05, "all methods": {"on_each_member's_sign": {"agree": 4, "disagree": 0}, "on_each_pair's_order": {"agree": 6, "disagree": 0}}, "PBE0-D3(BJ) against ωB97M-V": {"on_each_member's_sign": {"agree": 4, "disagree": 0}, "on_each_pair's_order": {"agree": 6, "disagree": 0}, "mean_difference": -0.035, "mean_absolute_difference_as_percent_of_the_mean_size": 10.1, "mean_absolute_difference_in_changes_between_members_as_percent_of_their_mean_size": 16.4}, "r²SCAN-D4 against ωB97M-V": {"on_each_member's_sign": {"agree": 4, "disagree": 0}, "on_each_pair's_order": {"agree": 6, "disagree": 0}, "mean_difference": -0.0025, "mean_absolute_difference_as_percent_of_the_mean_size": 12.4, "mean_absolute_difference_in_changes_between_members_as_percent_of_their_mean_size": 18.3}, "B2GP-PLYP-D3(BJ) against ωB97M-V": {"on_each_member's_sign": {"agree": 4, "disagree": 0}, "on_each_pair's_order": {"agree": 6, "disagree": 0}, "mean_difference": -0.0325, "mean_absolute_difference_as_percent_of_the_mean_size": 7.3, "mean_absolute_difference_in_changes_between_members_as_percent_of_their_mean_size": 9.3}}}]}